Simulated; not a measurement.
{"material": "amorphous Hf₅₂Al₄₈ oxide", "family": "amorphous high-κ oxides", "design": {"base": "Hf", "second": "Al", "second_percent": 48, "third": null, "third_percent": 0, "fourth": null, "fourth_percent": 0, "nitrogen": 0}, "nominal_atomic_percent": {"Al": 17.39, "Hf": 18.84, "O": 63.77}, "method": "One cell of this glass, which learned potentials quenched from the melt and DFT then relaxed. One cell's values scatter about the glass's. Springs kept the hot anions from pairing. So fast a quench leaves more disorder than a real glass has, and the composition may really crystallise or unmix. VASP then calculated the cells in r²SCAN+rVV10 at one k-point, without spin. A learned potential proposes how the ions follow a strain or a field, and directions in which it slides are pinned. That can leave one cell's modulus a fifth too high. The moduli are Voigt's averages, an upper bound. Neighbours are counted within 1.32 times the cation's usual distance to its three nearest anions, and their means are over the cations. The mean bond length averages each kind of bond's median. The formation energy is from the elements' crystals and molecules, with no correction. The electrons' responses are plain r²SCAN's. The spectrum is of independent electrons on a finer mesh, with the empty bands raised by HSE06's shift. Tauc's line is fitted where α is 30,000 to 200,000 per cm, and no gap is given where it ends well below the cells' lowest transitions. The index is at 633 nm, from ε∞ in a finite field, with that spectrum's dispersion.", "check_against_measurements": {"summary": "Against measurements on dense films and bulk glasses of oxides and oxynitrides, this method's mean error, and its root-mean-square error in a change, were: density 1% low and 5% (45 cases); Young's modulus 18% low and 21% (29 cases); index 1% high and 3% (34 cases); dielectric constant κ 3% low and 37% (76 cases); Tauc gap 13% low and 23% (31 cases, and 1 with no value). Over amorphous materials of all sorts, they were 1% high and 2% for 50 bond lengths, and 1% high and 13% for 53 coordination numbers. No formation energy or thermal conductivity was compared.", "properties": {"density": {"bar": "met", "least_change_taken_as_resolved": "12%"}, "Young's modulus": {"bar": "missed, with an error in a change of 21% (23% among films), against a bar of 11% and 64% for predicting no change", "least_change_taken_as_resolved": "26%"}, "refractive index": {"bar": "missed, with an error in a change of 4.1% among films, against a bar of 3.5% and 19% for predicting no change", "least_change_taken_as_resolved": "7%"}, "dielectric constant κ": {"bar": "missed, with an error in a change of 37% (45% among films), against a bar of 15% and 90% for predicting no change", "least_change_taken_as_resolved": "57%"}, "Tauc gap": {"bar": "missed, with an error in a change of 23%, against a bar of 9% and 39% for predicting no change", "least_change_taken_as_resolved": "26%"}, "mean bond length": {"bar": "missed, with an error in a change of 2.7% among films, against a bar of 2% and 22% for predicting no change", "least_change_taken_as_resolved": "4%"}, "mean coordination number": {"bar": "missed, with an error in a change of 13% (15% among films), against a bar of 10% and 69% for predicting no change", "least_change_taken_as_resolved": "17%"}}}, "atoms_in_the_cell": {"Al": 18, "Hf": 19, "O": 65}, "density_g_per_cm3": 6.6, "youngs_modulus_gpa": 142.977, "mean_coordination": 5.378, "mean_bond_length_angstrom": 1.975, "formation_energy_ev_per_atom": -3.479, "static_dielectric_constant": 13.424, "refractive_index": 1.886, "tauc_gap_ev": 5.89, "bulk_modulus_gpa": 126.445, "shear_modulus_gpa": 54.507, "electronic_dielectric_constant": 3.476, "hse06_gap_between_levels_at_gamma_ev": 5.71, "failures": [], "structure_from_the_learned_potential": {"cubic_cell_side_angstrom": 10.748, "positions_angstrom": {"Al": [[10.027, 2.068, 9.587], [8.404, 2.909, 6.683], [2.101, 2.769, 10.035], [0.347, 2.793, 7.149], [6.654, 9.289, 4.861], [4.931, 2.2, 8.793], [10.153, 1.736, 1.83], [0.306, 4.545, 0.727], [7.388, 8.004, 2.154], [7.558, 5.901, 10.205], [6.09, 9.697, 0.571], [10.686, 1.586, 4.875], [1.678, 10.685, 9.805], [8.262, 5.349, 2.339], [5.439, 4.171, 6.324], [4.35, 9.011, 3.005], [3.064, 5.328, 0.861], [10.28, 4.056, 3.781]], "Hf": [[1.224, 7.298, 10.032], [5.186, 4.257, 2.936], [8.877, 10.468, 6.975], [4.474, 7.082, 5.975], [10.12, 9.66, 3.743], [4.214, 1.163, 1.172], [2.363, 4.368, 5.761], [1.883, 0.078, 6.353], [6.975, 7.99, 8.173], [0.515, 7.59, 6.04], [4.519, 1.425, 4.387], [4.218, 9.744, 8.859], [1.847, 6.642, 3.196], [7.302, 2.645, 0.421], [7.436, 0.98, 3.304], [4.551, 5.058, 9.218], [9.332, 9.869, 10.567], [10.001, 5.48, 8.152], [7.757, 5.84, 5.238]], "O": [[2.856, 8.226, 2.911], [6.268, 2.521, 3.862], [2.982, 6.153, 9.892], [3.508, 5.447, 2.643], [8.458, 6.64, 8.821], [7.907, 9.313, 3.52], [8.609, 4.552, 3.959], [4.675, 4.706, 0.447], [1.93, 8.872, 6.389], [6.466, 6.774, 6.542], [7.829, 1.336, 6.977], [0.527, 7.12, 8.067], [6.343, 0.599, 1.562], [4.024, 2.606, 2.634], [5.668, 8.534, 1.914], [9.501, 6.239, 6.229], [4.018, 0.023, 2.878], [4.14, 3.226, 5.435], [1.484, 6.308, 1.212], [5.438, 2.157, 10.526], [5.148, 8.402, 4.538], [1.986, 3.931, 0.593], [10.51, 2.772, 0.429], [10.624, 0.914, 6.843], [6.1, 9.083, 9.598], [5.074, 0.597, 8.247], [1.071, 4.825, 4.234], [2.479, 0.188, 8.277], [4.671, 8.255, 7.556], [8.462, 2.189, 2.057], [10.079, 10.692, 1.873], [7.894, 6.591, 1.033], [2.42, 1.206, 0.12], [8.47, 1.336, 10.148], [0.953, 4.562, 7.144], [10.028, 4.89, 2.094], [2.297, 9.021, 9.866], [6.11, 0.168, 4.62], [6.067, 6.365, 9.346], [6.862, 4.277, 1.902], [4.058, 5.3, 7.0], [7.638, 6.774, 3.438], [0.241, 7.767, 3.901], [9.959, 9.106, 5.808], [0.098, 2.431, 3.277], [10.517, 8.383, 0.064], [9.873, 3.06, 5.61], [7.312, 9.2, 6.462], [9.479, 3.329, 8.1], [0.001, 0.348, 9.783], [7.798, 9.226, 0.879], [5.532, 5.305, 4.72], [3.464, 3.189, 9.06], [3.656, 0.346, 5.723], [9.103, 0.634, 4.511], [7.264, 4.126, 6.226], [0.003, 5.438, 9.993], [2.517, 6.521, 5.311], [1.565, 2.385, 5.818], [7.913, 4.206, 10.199], [4.414, 10.208, 0.148], [5.662, 3.59, 8.039], [0.854, 0.063, 4.45], [0.874, 2.508, 8.842], [8.639, 9.424, 8.671]]}}, "structure_relaxed_by_dft": {"cubic_cell_side_angstrom": 10.735, "positions_angstrom": {"Al": [[10.012, 2.071, 9.57], [8.387, 2.906, 6.667], [2.097, 2.77, 10.017], [0.351, 2.795, 7.135], [6.64, 9.275, 4.846], [4.932, 2.203, 8.778], [10.144, 1.74, 1.824], [0.309, 4.548, 0.728], [7.376, 7.988, 2.141], [7.555, 5.89, 10.188], [6.08, 9.692, 0.575], [10.683, 1.572, 4.873], [1.672, 10.664, 9.793], [8.256, 5.343, 2.345], [5.432, 4.187, 6.313], [4.333, 8.996, 3.003], [3.059, 5.328, 0.862], [10.256, 4.04, 3.797]], "Hf": [[1.218, 7.284, 10.009], [5.177, 4.26, 2.919], [8.864, 10.454, 6.95], [4.445, 7.099, 5.981], [10.118, 9.636, 3.732], [4.192, 1.166, 1.171], [2.369, 4.364, 5.754], [1.885, 0.059, 6.348], [6.965, 7.985, 8.164], [0.532, 7.571, 6.033], [4.519, 1.423, 4.375], [4.21, 9.725, 8.869], [1.825, 6.615, 3.19], [7.289, 2.643, 0.429], [7.439, 0.973, 3.301], [4.549, 5.057, 9.212], [9.313, 9.867, 10.548], [9.986, 5.467, 8.136], [7.742, 5.847, 5.237]], "O": [[2.837, 8.207, 2.909], [6.257, 2.52, 3.837], [2.975, 6.146, 9.875], [3.482, 5.43, 2.648], [8.447, 6.633, 8.805], [7.904, 9.307, 3.515], [8.587, 4.546, 3.964], [4.677, 4.714, 0.469], [1.98, 8.83, 6.389], [6.438, 6.753, 6.543], [7.81, 1.335, 6.964], [0.531, 7.102, 8.054], [6.334, 0.606, 1.559], [4.02, 2.606, 2.624], [5.654, 8.522, 1.916], [9.488, 6.23, 6.221], [4.017, 0.019, 2.876], [4.143, 3.226, 5.43], [1.468, 6.295, 1.2], [5.422, 2.164, 10.517], [5.13, 8.4, 4.537], [1.985, 3.93, 0.586], [10.494, 2.777, 0.425], [10.621, 0.911, 6.83], [6.1, 9.08, 9.597], [5.069, 0.596, 8.25], [1.054, 4.82, 4.239], [2.48, 0.19, 8.268], [4.686, 8.252, 7.563], [8.458, 2.189, 2.061], [10.058, 10.686, 1.871], [7.897, 6.579, 1.029], [2.409, 1.206, 0.114], [8.464, 1.331, 10.147], [0.948, 4.563, 7.128], [10.016, 4.878, 2.101], [2.298, 9.002, 9.84], [6.11, 0.17, 4.619], [6.061, 6.366, 9.346], [6.867, 4.268, 1.891], [4.042, 5.304, 6.998], [7.616, 6.77, 3.432], [0.228, 7.747, 3.894], [9.985, 9.099, 5.814], [0.095, 2.423, 3.278], [10.508, 8.382, 0.066], [9.862, 3.054, 5.601], [7.325, 9.164, 6.431], [9.464, 3.319, 8.084], [10.734, 0.347, 9.75], [7.787, 9.217, 0.883], [5.517, 5.305, 4.708], [3.466, 3.191, 9.05], [3.652, 0.347, 5.717], [9.097, 0.617, 4.533], [7.253, 4.127, 6.215], [10.728, 5.432, 9.978], [2.507, 6.501, 5.293], [1.57, 2.379, 5.806], [7.903, 4.193, 10.168], [4.398, 10.19, 0.162], [5.661, 3.601, 8.028], [0.861, 0.052, 4.439], [0.875, 2.514, 8.825], [8.627, 9.409, 8.651]]}}, "run_times": ["melt and quench on the learned potential PET-MAD-S 1.6, 6 runs (97 to 102 atoms): 4,659 to 7,549 s each on 4 vCPUs (AMD EPYC, Intel Xeon).", "r²SCAN+rVV10 relaxation in VASP, 6 runs (97 to 102 atoms): 228 to 527 s each on 16 vCPUs (AMD EPYC, Intel Xeon).", "r²SCAN response to a field in VASP, 4 runs (97 to 102 atoms): 668 to 1,150 s each on 16 vCPUs (AMD EPYC, Intel Xeon).", "r²SCAN+rVV10 force constants in VASP, 4 runs (97 to 102 atoms): 472 to 874 s each on 16 vCPUs (AMD EPYC).", "r²SCAN+rVV10 elastic constants in VASP, 6 runs (97 to 102 atoms): 650 to 1,398 s each on 16 vCPUs (AMD EPYC, Intel Xeon).", "HSE06 levels in VASP, 4 runs (97 to 102 atoms): 147 to 230 s each on 16 vCPUs (AMD EPYC, Intel Xeon).", "r²SCAN optical spectrum in VASP, 4 runs (97 to 102 atoms): 400 to 492 s each on 16 vCPUs (AMD EPYC, Intel Xeon)."]}